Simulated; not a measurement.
{"formula": "C8H16HgMnN12S8", "space_group": "I-4", "property": "relaxed structure and formation energy", "method": {"name": "r²SCAN+rVV10", "program": "dft", "known_error": "On molecular and organic crystals with hydrogen in our tests, none with a Hubbard U, it put 14 formation energies 0.1 eV per atom below their measured enthalpies, and made volumes 5% too small, on average. Its competing phases and elements may have used any of our builds. Put on one zero, their energies agreed within 0.13 meV per atom in nine of ten, but about one magnetic run in fifty ended in another state."}, "notes": ["The values with spin–orbit coupling rest on a further run, with no atom moved and the spins started along c. All the others leave it out.", "The hull is built from a list of measured and predicted phases of these elements, in the same method. Most of those were relaxed by a learned potential and then loosely by DFT, which in a few left the potential's cell as it was.", "In our tests the cohesive energies of 22 transition metals missed by 0.4 eV per atom on average, and a compound carries its elements' errors in proportion.", "The formation energy leaves out zero-point energy, which matters with so much hydrogen, and in our tests those of compounds rich in N–H bonds lay 0.06 to 0.19 eV per atom below their measured enthalpies.", "The cohesive energy is relative to free atoms, and not to free molecules.", "An organic compound can lie far above the hull and still keep, since its bonds change only over high barriers.", "The groups are judged by their atoms' distances, and leave out bonds to metals.", "A label such as C1 counts that element's sites, in the structure's order.", "Our list of phases has no other structure of this formula, so none was compared.", "Without a U, the gap in r²SCAN+rVV10 of a compound with moments on an open d shell can be several times too narrow.", "r²SCAN+rVV10 can choose the wrong magnetic order, or give one to a crystal that really has none."], "caution": "Some of these results are doubtful; see the notes after them.", "structure": {"cell": {"a": 17.358, "c": 3.995}, "sites": [["Hg", "2a", 0, 0, 0], ["Mn", "2c", 0, 0.5, 0.25], ["C", "8g", 0.0468, 0.1974, 0.1947], ["C", "8g", 0.0992, 0.6289, 0.8678], ["N", "8g", 0.0275, 0.27, 0.2544], ["N", "8g", 0.0647, 0.5791, 1.0011], ["N", "8g", 0.1125, 0.1822, 0.041], ["H", "8g", 0.0237, 0.7179, 0.3643], ["H", "8g", 0.0626, 0.3142, 0.1908], ["H", "8g", 0.1279, 0.1272, -0.0133], ["H", "8g", 0.1456, 0.2261, -0.0472], ["S", "8g", 0.0148, 0.8732, 0.3417], ["S", "8g", 0.1458, 0.6983, 0.6894]], "relaxed_in": "r²SCAN+rVV10", "before_relaxation": {"source": "a measured one from the Crystallography Open Database", "space_group": "I-4", "cell": {"a": 17.43, "c": 4.175}, "sites": [["Hg", "2a", 0, 0, 0], ["Mn", "2c", 0, 0.5, 0.25], ["C", "8g", 0.0483, 0.1938, 0.1911], ["C", "8g", 0.0982, 0.6269, 0.868], ["N", "8g", 0.0286, 0.2657, 0.251], ["N", "8g", 0.0646, 0.5793, 0.992], ["N", "8g", 0.113, 0.18, 0.053], ["H", "8g", 0.0144, 0.7245, 0.3436], ["H", "8g", 0.0589, 0.3025, 0.1984], ["H", "8g", 0.1264, 0.1335, 0.0122], ["H", "8g", 0.1428, 0.2174, 0.0007], ["S", "8g", 0.0136, 0.8761, 0.3318], ["S", "8g", 0.1446, 0.6948, 0.6834]]}}, "values": {"formation_energy_eV_per_atom": -0.176, "energy_above_hull_meV_per_atom": 87, "cohesive_energy_eV_per_atom": 4.21, "band_gap_eV": 2.65, "gap_is_direct": true, "least_direct_gap_eV": 2.65, "density_g_per_cm3": 2.19, "volume_Å3_per_atom": 13.08, "magnetic_order": "ferromagnetic", "kind_of_order_is_decided_in_this_method": false, "net_moment_μB_per_formula_unit": 5.0, "formation_energy_with_spin_orbit_eV_per_atom": -0.176, "band_gap_with_spin_orbit_eV": 2.66, "covalent_groups_of_non_metals_per_formula_unit": {"CH4N2S": 4, "CNS": 4}, "dimensions_of_bonding": 0, "is_polar": false, "nearest_neighbours_Å": {"N–H": 1.01, "C–N": 1.18, "C–S": 1.62, "Mn–N": 2.03, "Hg–S": 2.6}, "neighbours": {"Hg": "4 S at 2.60 Å [HgS₄ tetrahedron, angles 106 to 117°]", "Mn": "4 N at 2.03 Å [MnN₄ tetrahedron, angles 104 to 121°]", "C1": "2 N at 1.32 and 1.33 Å (119° apart) and 1 S at 1.73 Å", "C2": "1 N at 1.18 Å and 1 S at 1.62 Å (N–C–S 179°)", "N1 and N3": "2 H at 1.01 to 1.02 Å (119° apart) and 1 C at 1.32 to 1.33 Å", "N2": "1 C at 1.18 Å and 1 Mn at 2.03 Å (C–N–Mn 175°)", "H1": "1 N at 1.01 Å, facing 1 S at 2.51 Å (N–H···S 173°)", "H2": "1 N at 1.01 Å, facing 1 N at 2.45 Å (N–H···N 126°)", "H3 and H4": "1 N at 1.01 to 1.02 Å, facing 1 S at 2.35 to 2.47 Å (N–H···S 154 to 164°)", "S1": "1 C at 1.73 Å and 1 Hg at 2.60 Å (C–S–Hg 111°)", "S2": "1 C at 1.62 Å"}, "shortest_distances_of_other_pairs_Å": {"Hg–Hg": 4.0, "Mn–Mn": 4.0}, "lowest_mixture_of_other_formulas": [{"formula": "C3H6N6", "space_group": "P2_1/c", "share_of_atoms": 0.435, "formation_energy_eV_per_atom": -0.23}, {"formula": "(NH4)2S5", "space_group": "P2_1/c", "share_of_atoms": 0.326, "formation_energy_eV_per_atom": -0.3, "structure_is_from": "the Materials Project"}, {"formula": "C", "share_of_atoms": 0.087}, {"formula": "MnS2", "space_group": "P-3m1", "share_of_atoms": 0.065, "formation_energy_eV_per_atom": -0.8, "structure_is_by_analogy": true}, {"formula": "N2", "space_group": "P4_2/mnm", "share_of_atoms": 0.043, "formation_energy_eV_per_atom": -0.047, "structure_is_from": "the Materials Project"}, {"formula": "HgS", "space_group": "P3_221", "share_of_atoms": 0.043, "formation_energy_eV_per_atom": -0.242, "structure_is_from": "the Materials Project"}], "energy_above_that_mixture_meV_per_atom": 87}, "measured": ["Measured at an unlisted temperature: a = 17.430 Å and c = 4.175 Å (Yu et al., Acta Crystallographica C, 2001; COD 2011772). The relaxed volume is 5.1% smaller. In the measured cell, the relaxed fractional coordinates put every atom but H within 0.08 Å of its measured place, and every H within 0.26 Å. A measured place of H is often rough, above all where it was found with X-rays, which hardly see H and put it too near the atom that it is bonded to. One C atom's nearest N in the measured crystal lies at 1.14 Å, and in the relaxed one those two lie 1.18 Å apart. Either the calculation or the measurement may be at fault, since published coordinates are often much less sure than the cell.", "Measured: volume 13.79 Å³/atom (293 K, diffraction)."], "notes_on_the_results": {"notes": ["DFT reaches this structure both by itself and after a learned potential has taken the relaxation's first steps. No distortion of lower symmetry was looked for, except any that an order of spins or orbitals brings, so the crystal may be unstable against one.", "Another state ties with parallel spins, which are shown by convention.", "The lowest orders that were compared lie within 1 meV per magnetic atom of each other, so in this method the crystal would order only below about 10 K, if at all, unless other pairs of spins couple more strongly.", "Its volume ends 5% smaller than in the measured structure from which it began. The calculation leaves out thermal and zero-point expansion.", "The strongest bonds, judged by their lengths, form separate HgC₄N₈H₁₆S₄ and MnC₄N₄S₄ groups, and the shortest contact between those is N–H at 2.45 Å. Between atoms other than H it is N–N at 3.16 Å.", "The formation energy is relative to solid Hg, antiferromagnetic δ-Mn (lower in r²SCAN+rVV10 than its usual form), graphite, N₂ molecules, H₂ molecules and orthorhombic S₈.", "The magnetic order is undecided, since the lowest states are too close to rank with confidence.", "The band gap is direct, at the zone-boundary point k = (0.5, 0.5, 0.5). Both edges of the gap belong to the majority spin. Here k is in the reciprocal axes of the conventional cell."]}, "run_times": {"relaxation_and_ground_state": ["The learned potential PET-OMat, first guess at the structure, which DFT may not use (46 atoms): 23 s on 4 vCPUs (Intel Xeon).", "r²SCAN+rVV10 single point, 8 runs (spin-polarised): from 10 s (46 atoms, 24 k-points, light settings) to 60 s (46 atoms, 96 k-points) on 16 vCPUs (AMD EPYC), summing to 3.3 min.", "r²SCAN+rVV10 relaxation, 6 runs (spin-polarised): from 17 s (46 atoms, 24 k-points, 2 steps) to 1.8 min (92 atoms, 48 k-points, 2 steps) on 16 vCPUs (AMD EPYC), summing to 4.6 min.", "r²SCAN+rVV10 single point with band energies, 3 runs (46 atoms, spin-polarised): from 19 s (12 k-points, bands at 13 k-points) to 43 s (96 k-points, bands at 22 k-points) on 16 vCPUs (AMD EPYC), summing to 95 s.", "r²SCAN+rVV10+SOC single point with band energies (46 atoms, 12 k-points, bands at 13 k-points): 42 s on 16 vCPUs (AMD EPYC).", "Together these used 2.8 vCPU-hours."]}}